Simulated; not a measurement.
{"formula": "Ba4Ta2O9", "space_group": "P6_3/m", "property": "effective masses", "method": {"name": "r²SCAN without spin–orbit coupling or phonons, as the bare bands' conductivity masses, averaged over each edge's carriers at 300 K", "program": "The DFT code and BoltzTraP2 26.3.1", "known_error": "We have no test on bands as narrow as its holes', whose masses depend strongly on the functional, and whose real carriers often hop as small polarons, while in our tests the electrons' masses of 12 semiconductors were 8% off HSE06's."}, "notes": ["A carrier's mass is the harmonic mean over directions.", "The distance to the next band is the least at one k-point, among the states within 0.1 eV of the edge.", "The remaining notes are on the crystal's structure and ground state.", "In a wide-gap oxide of Ti, V, Nb, Ta, Mo or W, the gap in r²SCAN is typically 0 to 15% below the measured edge of absorption, by our tests."], "caution": "Some of these results are doubtful; see the notes after them.", "values": {"electron_mass_mₑ": 1.0, "electron_masses_by_direction_mₑ": {"in the ab plane": 1.0, "along c": 1.0}, "electron_density_of_states_mass_mₑ": 2.4, "effective_density_of_conduction_states_at_300_K_per_cm3": 9.1e+19, "conduction_bottom_at": "M", "distance_to_the_next_conduction_band_eV": 0.08, "hole_mass_mₑ": 6.5, "hole_masses_by_direction_mₑ": {"in the ab plane": 6.7, "along c": 6.2}, "hole_density_of_states_mass_mₑ": 13, "effective_density_of_valence_states_at_300_K_per_cm3": 1.2e+21, "valence_top_at": "M", "distance_to_the_next_valence_band_eV": 0.0}, "structure": {"cell": {"a": 6.095, "c": 16.528}, "sites": [["Ba", "2a", 0, 0, 0.25], ["Ba", "2b", 0, 0, 0], ["Ba", "4f", "1/3", "2/3", 0.1336], ["Ta", "4f", "1/3", "2/3", 0.6596], ["O", "6h", 0.4738, 0.046, 0.25], ["O", "12i", 0.1089, 0.3562, 0.6084]], "relaxed_in": "r²SCAN", "starting_structure": "a calculated one from the Materials Project"}, "ground_state": {"method": "r²SCAN", "program": "dft", "energy_above_hull_meV_per_atom": 0, "magnetic_order": "none"}, "notes_on_the_results": {"notes": ["HSE06 puts the conduction bottom at Γ, so the electrons' masses may differ from these.", "The remaining notes are on the crystal's structure and ground state.", "The crystal's relaxation began in space group P2_1/c with 60 atoms in the primitive cell, and ended within 0.03 Å of the higher symmetry of space group P6_3/m."]}, "run_times": {"this_property": ["r²SCAN single point with band energies, 6 runs (30 atoms, 32 k-points): from 11 s (bands at 18 k-points) to 73 s (bands at 320 k-points) on 16 vCPUs (AMD EPYC), summing to 4.2 min.", "r²SCAN single point with band energies (30 atoms, 32 k-points, bands at 1 k-point): 15 s on 4 vCPUs (AMD EPYC).", "BoltzTraP2, band interpolation and Boltzmann transport (30 atoms, 19 bands, 509 irreducible k-points): 25 s on 4 vCPUs (Intel Xeon).", "Together these used 70 vCPU-minutes."]}}